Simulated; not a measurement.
{"series": "On surfaces of GaF₃, a metal atom takes 2 C₂H₅ in exchange for the surface's halide", "what_changes": "the face or the site", "about": "These values are gathered from the members' own records, and the series may have further members that aren't given here. A pair of members is compared in the methods that have both. The methods disagree on it if two put it in opposite orders, each by more than any stated margin, and it's otherwise too close to tell if one is within that margin. Signs are counted likewise. A percentage is null where the mean size is within the margin. Agreement between methods doesn't show that they're right.", "quantities": [{"quantity": "the energy to take up the last ligand from its acid, in eV", "methods_and_checks": ["A model of a step in thermal atomic layer etching. Materials and reagents are varied systematically, so this pair needn't be a known or workable etch. Each value is the energy of its equation's right side less the left, so a large positive one is a very unfavourable step. What isn't in square brackets is a gas. Each gas is the one written molecule, though some would condense or form dimers, as those of Al and Ga do strongly. Plane-wave PAW DFT, with no zero-point terms. Learned potentials proposed the structures, r²SCAN+rVV10 converged them, and any other method is a single point on those. RPBE has no dispersion term, so can put a state that dispersion binds, as it does a large adsorbed molecule, far too high. This sort missed our check against the temperatures at which chlorosilanes and TiCl₄ begin to etch fluoride powders, which tests only an order. Over 17 cases, the energy of an atom's whole removal from one flat face in r²SCAN+rVV10 put 28 of 38 like pairs (74%) in the measured order, where the mark was 75% and chance gives 50%. Those cases rest on seven slabs, and no other ligand or sort of surface was tested. With two or more ligands on the atom, one search alone can miss a far lower form. "], "members": [{"member": "GaF₃(01-12) at its fivefold site", "note": "No reliable value was found."}, {"member": "GaF₃(01-12) at its sixfold site", "note": "[Ga with 1 C₂H₅] + C₂H₆ → [Ga with 2 C₂H₅] + HF. With 2 C₂H₅, a ligand is mainly bonded to a neighbouring Ga atom. By a learned potential, the surface with 2 C₂H₅ on its Ga atom and 2 F fewer is metastable by about 1.3 eV.", "r²SCAN+rVV10": 2.1, "HSE06-D3(BJ)": 1.79, "rev-vdW-DF2": 1.72, "ωB97M-V": 1.98}, {"member": "GaF₃(01-12) with one added GaF₃ unit", "note": "[Ga with 1 C₂H₅] + C₂H₆ → [Ga with 2 C₂H₅] + HF. With 2 C₂H₅, the Ga atom has moved 2.1 Å from its site.", "r²SCAN+rVV10": 1.38, "HSE06-D3(BJ)": 1.01, "rev-vdW-DF2": 1.02, "RPBE": 0.87, "ωB97M-V": 1.21}, {"member": "amorphous GaF₃", "note": "[Ga with 1 C₂H₅] + C₂H₆ → [Ga with 2 C₂H₅] + HF. With 2 C₂H₅, the Ga atom has moved 3.4 Å from its site, and is already partly removed. By DFT, the surface with 2 C₂H₅ on its Ga atom and 2 F fewer is metastable by about 0.3 eV. Its own record lists a doubt.", "r²SCAN+rVV10": 1.88, "HSE06-D3(BJ)": 1.8, "RPBE": 1.84, "ωB97M-V": 1.79}]}, {"quantity": "the energy for the atom to leave with its ligands, in eV", "methods_and_checks": ["A model of a step in thermal atomic layer etching. Materials and reagents are varied systematically, so this pair needn't be a known or workable etch. Each value is the energy of its equation's right side less the left, so a large positive one is a very unfavourable step. What isn't in square brackets is a gas. Each gas is the one written molecule, though some would condense or form dimers, as those of Al and Ga do strongly. Plane-wave PAW DFT, with no zero-point terms. Learned potentials proposed the structures, r²SCAN+rVV10 converged them, and any other method is a single point on those. RPBE has no dispersion term, so can put a state that dispersion binds, as it does a large adsorbed molecule, far too high. This sort missed our check against the temperatures at which chlorosilanes and TiCl₄ begin to etch fluoride powders, which tests only an order. Over 17 cases, the energy of an atom's whole removal from one flat face in r²SCAN+rVV10 put 28 of 38 like pairs (74%) in the measured order, where the mark was 75% and chance gives 50%. Those cases rest on seven slabs, and no other ligand or sort of surface was tested. With two or more ligands on the atom, one search alone can miss a far lower form. "], "members": [{"member": "GaF₃(01-12) at its fivefold site", "note": "No reliable value was found."}, {"member": "GaF₃(01-12) at its sixfold site", "note": "[Ga with 2 C₂H₅] → [vacancy] + GaF(C₂H₅)₂. With 2 C₂H₅, a ligand is mainly bonded to a neighbouring Ga atom. By a learned potential, the surface with 2 C₂H₅ on its Ga atom and 2 F fewer is metastable by about 1.3 eV. In r²SCAN+rVV10 the vacancy can heal by 1.0 eV.", "r²SCAN+rVV10": 3.55, "HSE06-D3(BJ)": 3.17, "rev-vdW-DF2": 2.9, "ωB97M-V": 3.33}, {"member": "GaF₃(01-12) with one added GaF₃ unit", "note": "[Ga with 2 C₂H₅] → [vacancy] + GaF(C₂H₅)₂. With 2 C₂H₅, the Ga atom has moved 2.1 Å from its site.", "r²SCAN+rVV10": 2.84, "HSE06-D3(BJ)": 2.61, "rev-vdW-DF2": 2.4, "RPBE": 1.32, "ωB97M-V": 2.76}, {"member": "amorphous GaF₃", "note": "[Ga with 2 C₂H₅] → [vacancy] + GaF(C₂H₅)₂. With 2 C₂H₅, the Ga atom has moved 3.4 Å from its site, and is already partly removed. By DFT, the surface with 2 C₂H₅ on its Ga atom and 2 F fewer is metastable by about 0.3 eV. In r²SCAN+rVV10 the vacancy can heal by 0.1 eV. Its own record lists a doubt.", "r²SCAN+rVV10": 2.6, "HSE06-D3(BJ)": 2.3, "rev-vdW-DF2": 2.19, "RPBE": 1.15, "ωB97M-V": 2.54}]}, {"quantity": "the energy of the whole removal from this site, in eV", "methods_and_checks": ["A model of a step in thermal atomic layer etching. Materials and reagents are varied systematically, so this pair needn't be a known or workable etch. Each value is the energy of its equation's right side less the left, so a large positive one is a very unfavourable step. What isn't in square brackets is a gas. Each gas is the one written molecule, though some would condense or form dimers, as those of Al and Ga do strongly. Plane-wave PAW DFT, with no zero-point terms. Learned potentials proposed the structures, r²SCAN+rVV10 converged them, and any other method is a single point on those. RPBE has no dispersion term, so can put a state that dispersion binds, as it does a large adsorbed molecule, far too high. This sort missed our check against the temperatures at which chlorosilanes and TiCl₄ begin to etch fluoride powders, which tests only an order. Over 17 cases, the energy of an atom's whole removal from one flat face in r²SCAN+rVV10 put 28 of 38 like pairs (74%) in the measured order, where the mark was 75% and chance gives 50%. Those cases rest on seven slabs, and no other ligand or sort of surface was tested. With two or more ligands on the atom, one search alone can miss a far lower form. "], "members": [{"member": "GaF₃(01-12) at its fivefold site", "note": "[surface] + 2 C₂H₆ → [vacancy] + GaF(C₂H₅)₂ + 2 HF. In r²SCAN+rVV10 the vacancy can heal by 1.1 eV.", "r²SCAN+rVV10": 6.51, "HSE06-D3(BJ)": 5.78, "rev-vdW-DF2": 5.32, "RPBE": 3.98, "ωB97M-V": 6.17}, {"member": "GaF₃(01-12) at its sixfold site", "note": "[surface] + 2 C₂H₆ → [vacancy] + GaF(C₂H₅)₂ + 2 HF. In r²SCAN+rVV10 the vacancy can heal by 1.0 eV.", "r²SCAN+rVV10": 6.42, "HSE06-D3(BJ)": 5.66, "rev-vdW-DF2": 5.21, "RPBE": 3.75, "ωB97M-V": 6.01}, {"member": "GaF₃(01-12) with one added GaF₃ unit", "note": "[surface] + 2 C₂H₆ → [vacancy] + GaF(C₂H₅)₂ + 2 HF.", "r²SCAN+rVV10": 4.75, "HSE06-D3(BJ)": 4.04, "rev-vdW-DF2": 3.74, "RPBE": 2.64, "ωB97M-V": 4.43}, {"member": "amorphous GaF₃", "note": "[surface] + 2 C₂H₆ → [vacancy] + GaF(C₂H₅)₂ + 2 HF. In r²SCAN+rVV10 the vacancy can heal by 0.1 eV. Its own record lists a doubt.", "r²SCAN+rVV10": 4.86, "HSE06-D3(BJ)": 4.33, "rev-vdW-DF2": 4.04, "RPBE": 3.38, "ωB97M-V": 4.61}], "agreement": {"margin": 0.03, "all methods but RPBE": {"on_each_member's_sign": {"agree": 4, "disagree": 0}, "on_each_pair's_order": {"agree": 6, "disagree": 0}}, "all methods": {"on_each_member's_sign": {"agree": 4, "disagree": 0}, "on_each_pair's_order": {"agree": 6, "disagree": 0}}, "HSE06-D3(BJ) against r²SCAN+rVV10": {"on_each_member's_sign": {"agree": 4, "disagree": 0}, "on_each_pair's_order": {"agree": 6, "disagree": 0}, "mean_difference": -0.682, "mean_absolute_difference_as_percent_of_the_mean_size": 12.1, "mean_absolute_difference_in_changes_between_members_as_percent_of_their_mean_size": 10.4}, "rev-vdW-DF2 against r²SCAN+rVV10": {"on_each_member's_sign": {"agree": 4, "disagree": 0}, "on_each_pair's_order": {"agree": 6, "disagree": 0}, "mean_difference": -1.06, "mean_absolute_difference_as_percent_of_the_mean_size": 18.8, "mean_absolute_difference_in_changes_between_members_as_percent_of_their_mean_size": 19.7}, "ωB97M-V against r²SCAN+rVV10": {"on_each_member's_sign": {"agree": 4, "disagree": 0}, "on_each_pair's_order": {"agree": 6, "disagree": 0}, "mean_difference": -0.33, "mean_absolute_difference_as_percent_of_the_mean_size": 5.9, "mean_absolute_difference_in_changes_between_members_as_percent_of_their_mean_size": 7.3}, "RPBE against r²SCAN+rVV10": {"on_each_member's_sign": {"agree": 4, "disagree": 0}, "on_each_pair's_order": {"agree": 6, "disagree": 0}, "mean_difference": -2.2, "mean_absolute_difference_as_percent_of_the_mean_size": 39.0, "mean_absolute_difference_in_changes_between_members_as_percent_of_their_mean_size": 58.3}}}, {"quantity": "the energy to take up the last ligand from another reagent, in eV", "methods_and_checks": ["A model of a step in thermal atomic layer etching. Materials and reagents are varied systematically, so this pair needn't be a known or workable etch. Each value is the energy of its equation's right side less the left, so a large positive one is a very unfavourable step. What isn't in square brackets is a gas. Each gas is the one written molecule, though some would condense or form dimers, as those of Al and Ga do strongly. Plane-wave PAW DFT, with no zero-point terms. Learned potentials proposed the structures, r²SCAN+rVV10 converged them, and any other method is a single point on those. RPBE has no dispersion term, so can put a state that dispersion binds, as it does a large adsorbed molecule, far too high. This sort missed our check against the temperatures at which chlorosilanes and TiCl₄ begin to etch fluoride powders, which tests only an order. Over 17 cases, the energy of an atom's whole removal from one flat face in r²SCAN+rVV10 put 28 of 38 like pairs (74%) in the measured order, where the mark was 75% and chance gives 50%. Those cases rest on seven slabs, and no other ligand or sort of surface was tested. With two or more ligands on the atom, one search alone can miss a far lower form. "], "members": [{"member": "GaF₃(01-12) at its fivefold site", "note": "No reliable value was found."}, {"member": "GaF₃(01-12) at its sixfold site", "note": "[Ga with 1 C₂H₅] + Zn(C₂H₅)₂ → [Ga with 2 C₂H₅] + ZnF(C₂H₅). With 2 C₂H₅, a ligand is mainly bonded to a neighbouring Ga atom. By a learned potential, the surface with 2 C₂H₅ on its Ga atom and 2 F fewer is metastable by about 1.3 eV.", "r²SCAN+rVV10": 0.78, "HSE06-D3(BJ)": 0.57, "rev-vdW-DF2": 0.45, "ωB97M-V": 0.72}, {"member": "GaF₃(01-12) with one added GaF₃ unit", "note": "[Ga with 1 C₂H₅] + Zn(C₂H₅)₂ → [Ga with 2 C₂H₅] + ZnF(C₂H₅). With 2 C₂H₅, the Ga atom has moved 2.1 Å from its site.", "r²SCAN+rVV10": 0.06, "HSE06-D3(BJ)": -0.21, "rev-vdW-DF2": -0.24, "RPBE": -0.42, "ωB97M-V": -0.05}, {"member": "amorphous GaF₃", "note": "[Ga with 1 C₂H₅] + Zn(C₂H₅)₂ → [Ga with 2 C₂H₅] + ZnF(C₂H₅). With 2 C₂H₅, the Ga atom has moved 3.4 Å from its site, and is already partly removed. By DFT, the surface with 2 C₂H₅ on its Ga atom and 2 F fewer is metastable by about 0.3 eV. Its own record lists a doubt.", "r²SCAN+rVV10": 0.56, "HSE06-D3(BJ)": 0.59, "rev-vdW-DF2": 0.4, "RPBE": 0.56, "ωB97M-V": 0.53}]}, {"quantity": "the energy of the whole removal from this site by that reagent, in eV", "methods_and_checks": ["A model of a step in thermal atomic layer etching. Materials and reagents are varied systematically, so this pair needn't be a known or workable etch. Each value is the energy of its equation's right side less the left, so a large positive one is a very unfavourable step. What isn't in square brackets is a gas. Each gas is the one written molecule, though some would condense or form dimers, as those of Al and Ga do strongly. Plane-wave PAW DFT, with no zero-point terms. Learned potentials proposed the structures, r²SCAN+rVV10 converged them, and any other method is a single point on those. RPBE has no dispersion term, so can put a state that dispersion binds, as it does a large adsorbed molecule, far too high. This sort missed our check against the temperatures at which chlorosilanes and TiCl₄ begin to etch fluoride powders, which tests only an order. Over 17 cases, the energy of an atom's whole removal from one flat face in r²SCAN+rVV10 put 28 of 38 like pairs (74%) in the measured order, where the mark was 75% and chance gives 50%. Those cases rest on seven slabs, and no other ligand or sort of surface was tested. With two or more ligands on the atom, one search alone can miss a far lower form. "], "members": [{"member": "GaF₃(01-12) at its fivefold site", "note": "[surface] + 2 Zn(C₂H₅)₂ → [vacancy] + GaF(C₂H₅)₂ + 2 ZnF(C₂H₅). In r²SCAN+rVV10 the vacancy can heal by 1.1 eV.", "r²SCAN+rVV10": 3.87, "HSE06-D3(BJ)": 3.35, "rev-vdW-DF2": 2.78, "RPBE": 1.41, "ωB97M-V": 3.65}, {"member": "GaF₃(01-12) at its sixfold site", "note": "[surface] + 2 Zn(C₂H₅)₂ → [vacancy] + GaF(C₂H₅)₂ + 2 ZnF(C₂H₅). In r²SCAN+rVV10 the vacancy can heal by 1.0 eV.", "r²SCAN+rVV10": 3.78, "HSE06-D3(BJ)": 3.23, "rev-vdW-DF2": 2.67, "RPBE": 1.19, "ωB97M-V": 3.49}, {"member": "GaF₃(01-12) with one added GaF₃ unit", "note": "[surface] + 2 Zn(C₂H₅)₂ → [vacancy] + GaF(C₂H₅)₂ + 2 ZnF(C₂H₅).", "r²SCAN+rVV10": 2.12, "HSE06-D3(BJ)": 1.61, "rev-vdW-DF2": 1.21, "RPBE": 0.07, "ωB97M-V": 1.91}, {"member": "amorphous GaF₃", "note": "[surface] + 2 Zn(C₂H₅)₂ → [vacancy] + GaF(C₂H₅)₂ + 2 ZnF(C₂H₅). In r²SCAN+rVV10 the vacancy can heal by 0.1 eV. Its own record lists a doubt.", "r²SCAN+rVV10": 2.22, "HSE06-D3(BJ)": 1.9, "rev-vdW-DF2": 1.5, "RPBE": 0.82, "ωB97M-V": 2.09}], "agreement": {"margin": 0.03, "all methods but RPBE": {"on_each_member's_sign": {"agree": 4, "disagree": 0}, "on_each_pair's_order": {"agree": 6, "disagree": 0}}, "all methods": {"on_each_member's_sign": {"agree": 4, "disagree": 0}, "on_each_pair's_order": {"agree": 6, "disagree": 0}}, "HSE06-D3(BJ) against r²SCAN+rVV10": {"on_each_member's_sign": {"agree": 4, "disagree": 0}, "on_each_pair's_order": {"agree": 6, "disagree": 0}, "mean_difference": -0.475, "mean_absolute_difference_as_percent_of_the_mean_size": 15.8, "mean_absolute_difference_in_changes_between_members_as_percent_of_their_mean_size": 10.3}, "rev-vdW-DF2 against r²SCAN+rVV10": {"on_each_member's_sign": {"agree": 4, "disagree": 0}, "on_each_pair's_order": {"agree": 6, "disagree": 0}, "mean_difference": -0.958, "mean_absolute_difference_as_percent_of_the_mean_size": 31.9, "mean_absolute_difference_in_changes_between_members_as_percent_of_their_mean_size": 19.8}, "ωB97M-V against r²SCAN+rVV10": {"on_each_member's_sign": {"agree": 4, "disagree": 0}, "on_each_pair's_order": {"agree": 6, "disagree": 0}, "mean_difference": -0.213, "mean_absolute_difference_as_percent_of_the_mean_size": 7.1, "mean_absolute_difference_in_changes_between_members_as_percent_of_their_mean_size": 7.2}, "RPBE against r²SCAN+rVV10": {"on_each_member's_sign": {"agree": 4, "disagree": 0}, "on_each_pair's_order": {"agree": 6, "disagree": 0}, "mean_difference": -2.12, "mean_absolute_difference_as_percent_of_the_mean_size": 70.9, "mean_absolute_difference_in_changes_between_members_as_percent_of_their_mean_size": 58.4}}}]}